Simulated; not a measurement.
{"material": "amorphous In₃₅Sn₃₄Zn₃₁ oxide", "family": "amorphous oxide semiconductors", "design": {"base": "In", "second": "Sn", "second_percent": 34, "third": "Zn", "third_percent": 31, "fourth": null, "fourth_percent": 0}, "nominal_atomic_percent": {"In": 13.92, "O": 60.24, "Sn": 13.52, "Zn": 12.33}, "method": "One cell of this glass, which learned potentials quenched from the melt and DFT then relaxed. One cell's values scatter about the glass's. Springs kept the hot anions from pairing. So fast a quench leaves more disorder than a real glass has, and the composition may really crystallise or unmix. VASP then calculated the cells in r²SCAN+rVV10 at one k-point, without spin. A cell counts as relaxed if no force is over 0.15 eV/Å. A learned potential proposes how the ions follow a strain or a field, and directions in which it slides are pinned. That can leave one cell's modulus a fifth too high. The moduli are Voigt's averages, an upper bound. Neighbours are counted within 1.32 times the cation's usual distance to its three nearest anions, and their means are over the cations. The mean bond length averages each kind of bond's median. The formation energy is from the elements' crystals and molecules, whose runs had their own cutoff and k-meshes, with no correction. The electrons' responses are plain r²SCAN's. The spectrum is of independent electrons on a finer mesh, with the empty bands raised by HSE06's shift. Tauc's line is fitted where α is 30,000 to 200,000 per cm, and no gap is given where it ends well below the cells' lowest transitions. The index is at 633 nm, from ε∞ in a finite field, with that spectrum's dispersion.", "check_against_measurements": {"summary": "Against measurements on dense films and bulk glasses of oxides and oxynitrides, this method's mean error, and its root-mean-square error in a change, were: density 1% low and 5% (45 cases); Young's modulus 18% low and 21% (29 cases); index 1% high and 3% (34 cases); dielectric constant κ 3% low and 37% (76 cases); Tauc gap 13% low and 23% (31 cases, and 1 with no value). Over amorphous materials of all sorts, they were 1% high and 2% for 50 bond lengths, and 1% high and 13% for 53 coordination numbers. No formation energy or thermal conductivity was compared.", "properties": {"density": {"bar": "met", "least_change_taken_as_resolved": "12%"}, "Young's modulus": {"bar": "missed, with an error in a change of 21% (23% among films), against a bar of 11% and 64% for predicting no change", "least_change_taken_as_resolved": "26%"}, "refractive index": {"bar": "missed, with an error in a change of 4.1% among films, against a bar of 3.5% and 19% for predicting no change", "least_change_taken_as_resolved": "7%"}, "dielectric constant κ": {"bar": "missed, with an error in a change of 37% (45% among films), against a bar of 15% and 90% for predicting no change", "least_change_taken_as_resolved": "57%"}, "mean bond length": {"bar": "missed, with an error in a change of 2.7% among films, against a bar of 2% and 22% for predicting no change", "least_change_taken_as_resolved": "4%"}, "mean coordination number": {"bar": "missed, with an error in a change of 13% (15% among films), against a bar of 10% and 69% for predicting no change", "least_change_taken_as_resolved": "17%"}}}, "atoms_in_the_cell": {"In": 14, "O": 59, "Sn": 13, "Zn": 12}, "density_g_per_cm3": 6.5, "youngs_modulus_gpa": 119.191, "mean_coordination": 5.385, "mean_bond_length_angstrom": 2.089, "formation_energy_ev_per_atom": -1.728, "bulk_modulus_gpa": 115.825, "shear_modulus_gpa": 44.86, "failures": [], "structure_from_the_learned_potential": {"cubic_cell_side_angstrom": 10.773, "positions_angstrom": {"In": [[7.0, 3.864, 9.168], [5.09, 9.566, 7.771], [3.805, 1.793, 5.489], [1.818, 4.922, 5.219], [3.638, 8.429, 5.009], [9.768, 4.641, 10.749], [1.775, 9.74, 10.397], [5.659, 5.632, 2.531], [7.155, 6.676, 7.409], [4.242, 4.898, 7.218], [1.903, 0.125, 3.568], [2.229, 4.965, 1.906], [9.985, 7.815, 5.554], [8.877, 5.608, 3.56]], "O": [[6.384, 4.359, 0.901], [6.077, 1.932, 5.049], [3.943, 0.096, 4.286], [10.244, 0.895, 7.508], [8.509, 5.195, 8.311], [8.648, 6.601, 10.762], [10.25, 7.193, 3.591], [1.804, 0.938, 5.601], [9.334, 4.123, 2.096], [9.079, 9.8, 5.445], [5.563, 8.689, 5.846], [5.403, 7.018, 0.886], [10.677, 8.586, 0.708], [8.889, 4.56, 5.445], [3.255, 1.87, 0.293], [0.32, 5.918, 9.766], [1.787, 8.854, 4.216], [0.103, 3.521, 8.844], [8.701, 1.197, 1.992], [2.137, 0.456, 8.829], [3.44, 4.862, 0.058], [8.418, 3.068, 10.512], [0.997, 8.356, 9.052], [9.537, 1.919, 4.513], [4.867, 7.508, 3.497], [1.465, 2.003, 2.87], [0.32, 6.198, 6.592], [7.962, 7.142, 5.367], [0.33, 0.641, 0.032], [3.573, 3.815, 5.56], [2.241, 9.675, 1.715], [10.562, 10.128, 2.921], [0.858, 4.741, 3.452], [5.029, 10.648, 9.625], [6.008, 5.325, 6.054], [7.311, 10.42, 7.707], [2.355, 7.034, 2.093], [6.148, 8.025, 8.736], [7.404, 6.963, 2.777], [7.552, 9.628, 0.616], [7.371, 2.906, 7.277], [5.456, 2.618, 9.782], [3.155, 8.992, 7.108], [3.074, 3.285, 8.384], [9.329, 9.673, 9.481], [2.914, 6.584, 5.89], [5.653, 5.439, 8.704], [7.154, 10.092, 3.625], [0.492, 8.999, 6.692], [5.92, 1.783, 1.726], [7.073, 4.183, 3.458], [0.618, 3.558, 6.208], [4.609, 0.933, 7.245], [1.004, 3.844, 0.543], [3.442, 8.332, 10.363], [4.091, 4.199, 2.557], [5.032, 9.858, 1.971], [9.035, 7.84, 7.752], [2.817, 6.008, 8.435]], "Sn": [[9.998, 7.682, 9.734], [8.964, 0.18, 3.757], [3.924, 8.323, 1.532], [9.304, 9.934, 7.462], [0.77, 8.313, 2.504], [1.885, 4.51, 9.521], [3.883, 1.504, 9.105], [7.019, 3.704, 5.438], [7.674, 2.915, 1.679], [1.794, 7.472, 7.457], [6.703, 8.247, 4.254], [9.998, 4.523, 7.206], [4.643, 3.258, 0.786]], "Zn": [[1.779, 10.465, 7.054], [10.643, 3.015, 3.26], [7.29, 9.462, 9.493], [6.603, 1.198, 6.884], [9.476, 10.445, 0.692], [0.247, 1.562, 9.117], [5.553, 0.485, 3.294], [0.084, 1.762, 5.902], [1.42, 1.902, 0.984], [5.898, 0.031, 0.578], [4.646, 6.773, 9.812], [7.313, 7.698, 0.914]]}}, "structure_relaxed_by_dft": {"cubic_cell_side_angstrom": 10.762, "positions_angstrom": {"In": [[6.995, 3.852, 9.145], [5.081, 9.549, 7.778], [3.795, 1.78, 5.483], [1.822, 4.932, 5.2], [3.63, 8.449, 5.008], [9.754, 4.626, 10.723], [1.784, 9.743, 10.389], [5.649, 5.623, 2.534], [7.15, 6.671, 7.396], [4.239, 4.898, 7.194], [1.888, 0.121, 3.57], [2.221, 4.962, 1.901], [9.986, 7.82, 5.534], [8.883, 5.599, 3.543]], "O": [[6.378, 4.36, 0.893], [6.065, 1.913, 5.023], [3.929, 0.057, 4.294], [10.233, 0.897, 7.508], [8.503, 5.186, 8.305], [8.648, 6.585, 0.002], [10.223, 7.203, 3.568], [1.796, 0.941, 5.59], [9.33, 4.117, 2.079], [9.085, 9.806, 5.443], [5.562, 8.667, 5.859], [5.398, 7.002, 0.888], [10.663, 8.566, 0.712], [8.884, 4.568, 5.436], [3.245, 1.875, 0.289], [0.327, 5.912, 9.749], [1.756, 8.831, 4.229], [0.105, 3.52, 8.828], [8.669, 1.189, 1.994], [2.132, 0.469, 8.827], [3.44, 4.859, 0.059], [8.407, 3.045, 10.494], [1.012, 8.346, 9.058], [9.483, 1.94, 4.523], [4.847, 7.495, 3.503], [1.459, 2.006, 2.879], [0.323, 6.201, 6.585], [7.962, 7.15, 5.372], [0.329, 0.637, 0.043], [3.562, 3.803, 5.548], [2.245, 9.675, 1.725], [10.542, 10.128, 2.913], [0.839, 4.761, 3.442], [5.034, 10.643, 9.622], [6.004, 5.311, 6.023], [7.307, 10.392, 7.695], [2.345, 7.029, 2.076], [6.148, 8.012, 8.735], [7.395, 6.948, 2.781], [7.551, 9.615, 0.626], [7.351, 2.893, 7.255], [5.448, 2.622, 9.767], [3.15, 8.994, 7.109], [3.076, 3.282, 8.371], [9.334, 9.668, 9.48], [2.924, 6.586, 5.879], [5.649, 5.427, 8.677], [7.144, 10.075, 3.643], [0.486, 8.997, 6.702], [5.906, 1.778, 1.722], [7.069, 4.163, 3.441], [0.626, 3.563, 6.186], [4.603, 0.929, 7.235], [0.999, 3.841, 0.538], [3.451, 8.335, 10.343], [4.08, 4.188, 2.559], [5.044, 9.834, 1.976], [9.032, 7.82, 7.76], [2.814, 5.998, 8.418]], "Sn": [[9.995, 7.671, 9.726], [8.947, 0.187, 3.76], [3.924, 8.312, 1.528], [9.301, 9.918, 7.462], [0.768, 8.308, 2.499], [1.89, 4.507, 9.507], [3.884, 1.506, 9.092], [7.022, 3.691, 5.416], [7.665, 2.915, 1.672], [1.798, 7.471, 7.452], [6.687, 8.231, 4.255], [9.999, 4.533, 7.189], [4.639, 3.256, 0.786]], "Zn": [[1.759, 10.472, 7.056], [10.627, 3.019, 3.273], [7.297, 9.442, 9.49], [6.602, 1.172, 6.856], [9.465, 10.434, 0.705], [0.248, 1.562, 9.115], [5.548, 0.489, 3.305], [0.075, 1.765, 5.899], [1.41, 1.903, 0.989], [5.905, 0.032, 0.586], [4.663, 6.762, 9.799], [7.308, 7.683, 0.916]]}}, "run_times": ["melt and quench on the learned potential PET-MAD-S 1.6 (with VASP's single points, to correct its pressure), 6 runs (98 to 103 atoms): 2,288 to 7,442 s each on 16 vCPUs (AMD EPYC, Intel Xeon).", "r²SCAN+rVV10 relaxation in VASP, 6 runs (98 to 103 atoms): 1,217 to 11,896 s each on 16 vCPUs (AMD EPYC, Intel Xeon).", "r²SCAN response to a field in VASP, 4 runs (98 to 103 atoms): 1,601 to 4,641 s each on 16 vCPUs (AMD EPYC, Intel Xeon).", "r²SCAN+rVV10 force constants in VASP, 4 runs (98 to 103 atoms): 1,538 to 2,183 s each on 16 vCPUs (AMD EPYC, Intel Xeon).", "r²SCAN+rVV10 elastic constants in VASP, 6 runs (98 to 103 atoms): 2,495 to 6,685 s each on 16 vCPUs (AMD EPYC, Intel Xeon).", "HSE06 levels in VASP, 4 runs (98 to 103 atoms): 263 to 393 s each on 16 vCPUs (AMD EPYC).", "r²SCAN optical spectrum in VASP, 4 runs (98 to 103 atoms): 1,387 to 2,728 s each on 16 vCPUs (AMD EPYC)."]}